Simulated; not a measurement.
{"formula": "Ac3O4Br", "space_group": "Cmcm", "property": "refractive index and optical absorption", "method": {"name": "r²SCAN by independent particles, moved to HSE06's gap, without excitons, local fields, phonons or spin–orbit coupling", "program": "dft", "known_error": "In our tests on 54 crystals with direct gaps over 1.2 eV, it missed the refractive index measured below the gap by 3% on average, while Abbe numbers were about a quarter too high, and absorption near the edge was often only half the measured."}, "notes": ["The remaining notes are on the crystal's structure and ground state.", "The gap in r²SCAN is typically 20 to 30% too narrow, by our tests.", "With spin–orbit coupling a gap in r²SCAN is usually too narrow, so it needn't be nearer the real one than the gap without."], "caution": "Some of these results are doubtful; see the notes after them.", "values": {"refractive_index_at_long_wavelengths": 1.89, "electronic_permittivity": 3.59, "refractive_index_at_589_nm": 1.93, "birefringence_at_long_wavelengths": 0.002, "birefringence_at_589_nm": 0.001, "abbe_number": 39, "onset_of_direct_absorption_at_1_per_μm_eV": 5.05, "onset_above_band_gap_eV": 0.77, "onset_of_direct_absorption_at_10_per_μm_eV": 6.14, "direct_absorption_at_589_nm_per_μm": 0, "efficiency_of_an_ideal_solar_cell_0.5_μm_thick_by_direct_absorption_percent": 0.0}, "structure": {"cell": {"a": 4.412, "b": 13.091, "c": 12.849}, "sites": [["Ac", "4c", 0, 0.3774, 0.25], ["Ac", "8f", 0, 0.3241, 0.6006], ["O", "4c", 0, 0.5619, 0.25], ["O", "4c", 0, 0.7954, 0.25], ["O", "8f", 0, 0.2659, 0.0903], ["Br", "4a", 0, 0, 0]], "relaxed_in": "r²SCAN", "starting_structure": "a guess, made by putting other elements into another crystal's structure, and relaxing or resizing it with learned potentials"}, "ground_state": {"method": "r²SCAN", "program": "dft", "energy_above_hull_meV_per_atom": 11, "magnetic_order": "none"}, "notes_on_the_results": {"notes": ["Every transition is moved up by 0.82 eV, which makes the least direct gap 4.27 eV, as in HSE06. That is also its band gap.", "The transition across r²SCAN's least direct gap, at Γ, is forbidden or nearly so: its Kane energy 2|p|²/m is under 0.01 eV. The first transition at that point whose mean Kane energy is 1 eV or more lies 0.73 eV higher.", "Direct absorption that is under 1 per μm, but can still matter in a thick piece, begins at the least direct gap of 4.27 eV.", "Some polarisation reaches 1 per μm at 5.00 eV, and at 5.32 eV all of them do, a spread of 0.32 eV. By axis, it is first reached at 5.32 eV along a, 5.11 eV along b and 5.00 eV along c.", "Up to 11 eV, the mean ε₂, smoothed by 0.1 eV, has a peak of 5.7 at 9.3 eV.", "Spin–orbit coupling, which is left out, narrows the least direct gap by 0.13 eV, and may move the onsets by as much.", "The onsets share the error of HSE06's gap. In our tests on crystals other than halides to which it gave 4 to 6 eV, HSE06 missed 14 measured band gaps by 0.4 eV on average, nearly always too narrow, and 28 edges of absorption by as much, either way."]}, "run_times": {"this_property": ["HSE06 single point with band energies (16 atoms, 12 k-points, bands at 4 k-points): 14 s on 32 vCPUs (AMD EPYC).", "r²SCAN single point with independent-particle optics, 2 runs (16 atoms, 81 k-points): 48 s (1 k-point for the optics, 104 empty bands) and 14 min (141 empty bands, k·p interpolation between the k-points) on 4 vCPUs (AMD EPYC).", "Together these used 65 vCPU-minutes."]}}